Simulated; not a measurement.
{"material": "amorphous Hf₀.₆Nb₀.₄O₁.₆N₀.₄ on GaN", "family": "amorphous insulators on GaN and silicon carbide", "design": {"channel": "GaN", "host": "Hf", "guest": "Nb", "share": 0.4, "nitrogen": 0.2}, "what": "one cell of amorphous Hf₀.₆Nb₀.₄O₁.₆N₀.₄", "formula": "Hf21Nb14N14O56", "method": "Quenched from the melt with the learned potential PET-MAD, which also gave the vibrations, and relaxed with its cell in r²SCAN (our DFT code). The gap with vibrations is from one snapshot, so its difference from the gap at rest is noisy. A gap is at Γ. It passes over one filled level for every 20 anions, and up to as many empty ones that are spread over fewer than ten atoms. The optical permittivity is from r²SCAN in VASP.", "check_against_measurements": {"summary": "Barriers for holes were compared with 18 photoemission values from three groups, mostly of simple oxides on GaN. A change of insulator within one group's values was 0.63 eV off, against 1.03 eV for predicting no change, but among the metal oxides alone it was hardly better than predicting no change. Barriers for electrons failed the same check (1.6 eV off, no better than no change), and oxynitrides, the interface's own dipole and the other properties are unchecked.", "properties": {"barrier for holes": {"bar": "missed, with an error in a change of 0.63 eV, where 0.5 was allowed and predicting no change gives 1.03", "least_change_taken_as_resolved": "0.65 eV"}}, "failed": {"barrier for electrons": "an error in a change of 1.63 eV, against a bar of 0.50 and 1.60 for predicting no change"}}, "known_limit": "Against 12 measured cases on GaN and SiC, ten of this method's conduction edges were within about 0.8 eV, as often high as low. MgO's was about 3 eV too low, and that of an oxide of Al and Ti 1.5 eV too high. So a change in the barrier for electrons between insulators was no better than predicting none.", "caveats": ["By our own rule, a cell is partly crystallised if its cations' strongest Bragg peak is over half a perfect crystal's. Glassy ones have 0.15 to 0.4 of it, and some lie between.", "The hybrid's gaps of these glasses can miss those of real films by about 2 eV either way. Silica's is 9.9 eV against a measured 8.9 (Afanas'ev and Stesmans, 2000), and MgO's barriers on GaN are 2.3 eV for holes and 0.1 for electrons, against a measured 1.2 and 2.8 (Supardan and colleagues, 2019)."], "quench_ps": 13.8, "partly_crystallised": false, "density_g_cm3": 6.835, "optical_permittivity_zz": 4.817, "gap_ev": {"r2scan": 3.049, "hse06": 3.932, "dielectric_dependent_pbe0": 4.342, "dielectric_dependent_pbe0_with_vibrations": 4.113}, "cations": {"Hf": {"anions_around": 6.19, "median_bond_angstrom": 2.121}, "Nb": {"anions_around": 5.643, "median_bond_angstrom": 2.004}}, "largest_force_left_ev_angstrom": 0.03, "structure_from_learned_potential": {"lattice_angstrom": [[11.481, 0.0, 0.0], [0.0, 11.481, 0.0], [0.0, 0.0, 11.481]], "sites_fractional": [["O", 0.3752, 0.3127, 0.9922], ["Hf", 0.2861, 0.8034, 0.8521], ["Hf", 0.2952, 0.8225, 0.3231], ["O", 0.5853, 0.115, 0.1232], ["Hf", 0.4266, 0.7297, 0.5604], ["O", 0.2183, 0.4139, 0.8185], ["N", 0.7011, 0.7226, 0.5118], ["Hf", 0.9688, 0.4862, 0.5375], ["O", 0.8567, 0.8814, 0.5976], ["O", 0.6402, 0.8891, 0.9772], ["Hf", 0.9803, 0.0396, 0.6227], ["O", 0.55, 0.1768, 0.8987], ["O", 0.4656, 0.8024, 0.4028], ["Hf", 0.3641, 0.4691, 0.8924], ["O", 0.359, 0.5083, 0.0772], ["O", 0.2868, 0.7689, 0.6792], ["O", 0.8512, 0.8234, 0.3358], ["O", 0.7006, 0.291, 0.7492], ["O", 0.8843, 0.0736, 0.7848], ["Hf", 0.9542, 0.0959, 0.9644], ["N", 0.5991, 0.4078, 0.9583], ["O", 0.4019, 0.0293, 0.9975], ["Hf", 0.1893, 0.2573, 0.7616], ["O", 0.0348, 0.204, 0.6862], ["O", 0.6252, 0.9454, 0.2521], ["N", 0.4458, 0.1233, 0.3919], ["O", 0.1625, 0.0346, 0.5958], ["Nb", 0.0605, 0.8323, 0.0188], ["O", 0.476, 0.5798, 0.5187], ["O", 0.0105, 0.7969, 0.162], ["O", 0.682, 0.6322, 0.9817], ["Nb", 0.86, 0.2607, 0.735], ["Nb", 0.5972, 0.4207, 0.7838], ["Nb", 0.7503, 0.9577, 0.8705], ["N", 0.2552, 0.1661, 0.1397], ["O", 0.9577, 0.6529, 0.6323], ["O", 0.4669, 0.7626, 0.0821], ["O", 0.303, 0.6356, 0.9093], ["Nb", 0.5259, 0.9639, 0.374], ["O", 0.6672, 0.5087, 0.6628], ["Hf", 0.5745, 0.2599, 0.3208], ["O", 0.4506, 0.3728, 0.758], ["O", 0.3129, 0.1517, 0.8289], ["N", 0.7395, 0.1808, 0.3344], ["N", 0.9928, 0.3261, 0.44], ["O", 0.0493, 0.8845, 0.6997], ["Nb", 0.2276, 0.091, 0.9734], ["Hf", 0.2882, 0.3577, 0.1533], ["O", 0.8327, 0.1651, 0.5892], ["O", 0.0885, 0.0049, 0.0431], ["Nb", 0.3193, 0.1071, 0.5389], ["Hf", 0.1714, 0.8564, 0.5704], ["N", 0.964, 0.0606, 0.4314], ["O", 0.6117, 0.9571, 0.5147], ["Nb", 0.6893, 0.844, 0.6127], ["Nb", 0.3292, 0.6761, 0.0867], ["O", 0.6018, 0.3842, 0.4267], ["Hf", 0.5913, 0.7314, 0.8681], ["O", 0.4173, 0.0508, 0.6533], ["O", 0.87, 0.4742, 0.0632], ["Nb", 0.8766, 0.1953, 0.4318], ["Nb", 0.5364, 0.2669, 0.0336], ["O", 0.0349, 0.7199, 0.8922], ["N", 0.2646, 0.254, 0.5885], ["O", 0.022, 0.6066, 0.3996], ["Nb", 0.7045, 0.4985, 0.0786], ["Hf", 0.9778, 0.9267, 0.295], ["O", 0.8853, 0.0151, 0.1797], ["N", 0.7524, 0.7965, 0.7908], ["Hf", 0.9342, 0.7683, 0.7601], ["O", 0.4587, 0.307, 0.1981], ["O", 0.7737, 0.0846, 0.983], ["Hf", 0.8876, 0.7257, 0.4657], ["Hf", 0.6471, 0.5375, 0.4964], ["O", 0.1352, 0.4061, 0.0914], ["Hf", 0.5163, 0.9431, 0.1008], ["Hf", 0.4652, 0.0458, 0.8237], ["Hf", 0.187, 0.5745, 0.3796], ["O", 0.8232, 0.5423, 0.4613], ["O", 0.3027, 0.933, 0.4721], ["N", 0.3966, 0.947, 0.239], ["O", 0.5091, 0.5777, 0.8318], ["Hf", 0.7652, 0.1388, 0.1598], ["O", 0.2059, 0.1584, 0.3928], ["N", 0.2219, 0.7958, 0.0326], ["Nb", 0.2835, 0.0767, 0.2691], ["N", 0.1104, 0.1998, 0.9264], ["N", 0.2618, 0.6683, 0.2405], ["O", 0.9244, 0.22, 0.1072], ["O", 0.1505, 0.4724, 0.5337], ["Hf", 0.9876, 0.3568, 0.0279], ["O", 0.5464, 0.7696, 0.6837], ["O", 0.448, 0.8585, 0.8581], ["O", 0.0478, 0.8306, 0.4542], ["O", 0.902, 0.2772, 0.8911], ["O", 0.6369, 0.0037, 0.7634], ["O", 0.6794, 0.3093, 0.1404], ["O", 0.9203, 0.9131, 0.9236], ["Nb", 0.1649, 0.3186, 0.4519], ["O", 0.6596, 0.5422, 0.2171], ["O", 0.2114, 0.9569, 0.8655], ["O", 0.2585, 0.7111, 0.4711], ["O", 0.1704, 0.9487, 0.2753], ["O", 0.9083, 0.4033, 0.6799], ["N", 0.2349, 0.403, 0.3275]]}, "structure_after_r2scan": {"lattice_angstrom": [[11.076, -0.262, -0.101], [-0.262, 11.445, -0.154], [-0.101, -0.154, 11.779]], "sites_fractional": [["O", 0.372, 0.2998, 0.0021], ["Hf", 0.2511, 0.784, 0.8524], ["Hf", 0.2813, 0.8209, 0.3258], ["O", 0.5995, 0.121, 0.1209], ["Hf", 0.4183, 0.7301, 0.5567], ["O", 0.1827, 0.4124, 0.8578], ["N", 0.6862, 0.7184, 0.5183], ["Hf", 0.9652, 0.4779, 0.5286], ["O", 0.8588, 0.8705, 0.6007], ["O", 0.6272, 0.8907, 0.9671], ["Hf", 0.9849, 0.0475, 0.6279], ["O", 0.5566, 0.1684, 0.9007], ["O", 0.4619, 0.7965, 0.3989], ["Hf", 0.3547, 0.4697, 0.9155], ["O", 0.3737, 0.5101, 0.0868], ["O", 0.2761, 0.7667, 0.6792], ["O", 0.8393, 0.8181, 0.3397], ["O", 0.6783, 0.2872, 0.7381], ["O", 0.8672, 0.0777, 0.7792], ["Hf", 0.9599, 0.1159, 0.9413], ["N", 0.5826, 0.4115, 0.9427], ["O", 0.4065, 0.0283, 0.003], ["Hf", 0.2125, 0.2609, 0.7678], ["O", 0.0497, 0.208, 0.691], ["O", 0.6312, 0.9474, 0.2537], ["N", 0.4482, 0.1154, 0.3951], ["O", 0.1721, 0.0334, 0.5986], ["Nb", 0.0608, 0.8566, 0.0159], ["O", 0.4568, 0.5754, 0.5264], ["O", 0.9776, 0.8371, 0.1454], ["O", 0.6846, 0.6337, 0.9557], ["Nb", 0.8426, 0.2604, 0.7197], ["Nb", 0.5662, 0.4065, 0.7829], ["Nb", 0.7529, 0.9513, 0.8698], ["N", 0.2627, 0.167, 0.1517], ["O", 0.9642, 0.6562, 0.6233], ["O", 0.4714, 0.7644, 0.0886], ["O", 0.2837, 0.6305, 0.9289], ["Nb", 0.5302, 0.9557, 0.3731], ["O", 0.6508, 0.5119, 0.6862], ["Hf", 0.5658, 0.2584, 0.3409], ["O", 0.4007, 0.3589, 0.7736], ["O", 0.3144, 0.1311, 0.8299], ["N", 0.7359, 0.2105, 0.3242], ["N", 0.9971, 0.3129, 0.4387], ["O", 0.0542, 0.8914, 0.6976], ["Nb", 0.2358, 0.0969, 0.9835], ["Hf", 0.303, 0.3583, 0.1679], ["O", 0.8362, 0.1684, 0.5768], ["O", 0.0787, 0.0285, 0.0488], ["Nb", 0.3276, 0.1046, 0.5444], ["Hf", 0.1662, 0.8521, 0.5692], ["N", 0.9681, 0.0415, 0.4553], ["O", 0.6165, 0.9564, 0.5144], ["Nb", 0.686, 0.8454, 0.616], ["Nb", 0.3253, 0.6786, 0.0953], ["O", 0.5824, 0.3793, 0.455], ["Hf", 0.5765, 0.7281, 0.8592], ["O", 0.4258, 0.0517, 0.6579], ["O", 0.9019, 0.4871, 0.008], ["Nb", 0.8862, 0.1768, 0.4117], ["Nb", 0.5438, 0.2602, 0.0317], ["O", 0.0593, 0.7365, 0.8746], ["N", 0.2806, 0.2556, 0.5898], ["O", 0.0143, 0.591, 0.394], ["Nb", 0.7322, 0.5018, 0.0395], ["Hf", 0.972, 0.9298, 0.3083], ["O", 0.9079, 0.0854, 0.2528], ["N", 0.7496, 0.7955, 0.7889], ["Hf", 0.936, 0.7701, 0.753], ["O", 0.4863, 0.3147, 0.1997], ["O", 0.7966, 0.0594, 0.0074], ["Hf", 0.8788, 0.718, 0.4628], ["Hf", 0.6336, 0.5336, 0.5238], ["O", 0.1499, 0.4113, 0.1052], ["Hf", 0.5213, 0.9446, 0.1055], ["Hf", 0.4646, 0.0276, 0.8265], ["Hf", 0.1864, 0.5644, 0.3775], ["O", 0.8088, 0.5373, 0.4688], ["O", 0.3059, 0.9256, 0.4769], ["N", 0.3938, 0.9423, 0.2409], ["O", 0.4793, 0.5733, 0.8286], ["Hf", 0.786, 0.1709, 0.1511], ["O", 0.2087, 0.1534, 0.3999], ["N", 0.2132, 0.7962, 0.0532], ["Nb", 0.2868, 0.0763, 0.2757], ["N", 0.1284, 0.205, 0.9227], ["N", 0.2607, 0.6601, 0.2463], ["O", 0.942, 0.2397, 0.0732], ["O", 0.1522, 0.4715, 0.5333], ["Hf", 0.0306, 0.3747, 0.9863], ["O", 0.5363, 0.7712, 0.6862], ["O", 0.4248, 0.8467, 0.8594], ["O", 0.0491, 0.8207, 0.4404], ["O", 0.9085, 0.2797, 0.8675], ["O", 0.6354, 0.9935, 0.7612], ["O", 0.71, 0.3172, 0.084], ["O", 0.9292, 0.9158, 0.8985], ["Nb", 0.1779, 0.3141, 0.4606], ["O", 0.7086, 0.5445, 0.1778], ["O", 0.1961, 0.9452, 0.8946], ["O", 0.2493, 0.7068, 0.4698], ["O", 0.163, 0.948, 0.2791], ["O", 0.8962, 0.4027, 0.6667], ["N", 0.2526, 0.3946, 0.3388]]}, "run_times": ["r²SCAN and HSE06 on the channel's crystal in our DFT code (4 atoms): 11 s on 16 vCPUs (Intel Xeon).", "melt, quench and vibrations of the glass with PET-MAD, 6 runs (105 atoms): 1,153 to 2,369 s each on 4 vCPUs (AMD EPYC, Intel Xeon).", "r²SCAN relaxation of the glass in our DFT code, 6 runs (105 atoms): 283 to 1,343 s each on 16 vCPUs (AMD EPYC, Intel Xeon).", "levels of the glass in our DFT code, once with HSE06 and twice with dielectric-dependent PBE0, 6 runs (105 atoms): 607 to 931 s each on 16 vCPUs (Intel Xeon).", "melt and quench of the insulator on the channel with PET-MAD, 10 runs (281 atoms): 701 to 1,917 s each on 16 vCPUs (AMD EPYC, Intel Xeon).", "r²SCAN relaxation of the stack in our DFT code, 10 runs (371 atoms): 555 to 1,282 s each on 16 vCPUs (AMD EPYC, Intel Xeon)."]}